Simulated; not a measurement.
{"formula": "PtAuZn6", "space_group": "C2/m", "property": "orbital make-up of the electronic states", "method": {"name": "r²SCAN, with Löwdin's projections of the states", "program": "our DFT code", "known_error": "In our tests on 61 crystals, our DFT code and VASP agreed within 0.05 eV on a centre and 1 point on a share nine times in ten, but another choice of orbitals often changes a share by 10 to 60% of itself, and typically moves a centre by 0.1 eV, or by 0.3 for an early metal's d and 0.7 for a metal's p."}, "notes": ["Our DFT code projects the states on free atoms' orbitals, made orthogonal by Löwdin's method, and our own script averages over energy, so counts and shares are approximate.", "A shell's centre is the mean energy of the middle 80% of its filled states, over all its element's atoms, and its marks are the means around their 10% and 90% points. Its count includes its share of the bonds, so a formally empty shell has one too.", "In our tests against measurement (in arXiv:1505.05245 and arXiv:2007.11150), r²SCAN put the d states of Zn and Cd 1.6 to 3.2 eV too high.", "Energies are from the Fermi level, and states are counted down to −12 eV, or −17 for Zn 3d. A shell may have gaps between its marks, so its centre is a mean and needn't be a level. Weight in a distant band can pull a mark far out, and the centre too.", "Densities of states are of both spins, and are converged to about 5%, except beside narrow peaks and in dips. Those at the Fermi level are averaged over about 0.1 eV, so beside a steep edge they take in its tail.", "These states are calculated without spin–orbit coupling, which would split Au 5d and Pt 5d."], "caution": "Some of these results are doubtful; see the notes after them.", "structure": {"cell": {"a": 11.78, "b": 4.574, "c": 4.804, "beta": 114.19}, "sites": [["Pt", "2a", 0, 0, 0], ["Au", "2d", 0, 0.5, 0.5], ["Zn", "4i", 0.1269, 0, 0.5919], ["Zn", "4i", 0.245, 0, 0.1845], ["Zn", "4i", 0.3743, 0, 0.8465]], "relaxed_in": "r²SCAN", "starting_structure": "a calculated one from the Alexandria database"}, "values": {"filled_shells": {"Pt 5d": {"electrons_per_atom": 9.4, "centre_eV": -3.35, "lower_mark_eV": -5.9, "upper_mark_eV": -1.8}, "Au 5d": {"electrons_per_atom": 9.8, "centre_eV": -5.26, "lower_mark_eV": -7.3, "upper_mark_eV": -3.6}, "Zn 3d": {"electrons_per_atom": 10.0, "centre_eV": -7.71, "lower_mark_eV": -8.3, "upper_mark_eV": -7.0}}, "states_at_the_fermi_level_per_eV_per_atom": 0.24, "mean_states_per_eV_per_atom_in_ranges_from_the_fermi_level": {"−1.5 to 0 eV": 0.3, "−0.3 to 0 eV": 0.25, "0 to 0.3 eV": 0.24, "0 to 1.5 eV": 0.21}, "shares_at_the_fermi_level_percent": {"Pt 5d": 9, "Au 5d": 3, "Zn 3d": 2, "the rest": 86}, "states_at_the_fermi_level_per_eV_per_atom_of_its_element": {"Pt 5d": 0.17, "Au 5d": 0.052, "Zn 3d": 0.006}}, "ground_state": {"method": "r²SCAN", "program": "our DFT code", "energy_above_hull_meV_per_atom": 83, "magnetic_order": "none"}, "notes_on_the_results": {"notes": ["Within 1.5 eV of the Fermi level the density of states, per eV and atom and averaged over about 0.1 eV, is highest (0.35) at the lower end of that range. Within 1.5 eV of the Fermi level it is lowest (0.18) at +1.25 eV.", "The rest of the states lies in shells that aren't named, such as most elements' outer s, or in no orbital, as between the atoms. At the Fermi level it is so large that the named shells are a poor description. Most metals' empty p shells aren't projected on, so their neighbours' counts and shares take in part of that weight."]}, "run_times": {"this_property": ["Our DFT code, r²SCAN single point with density of states (8 atoms, 648 k-points, 3,840-point k-mesh for the density of states): 61 s on 16 vCPUs (AMD EPYC)."]}}